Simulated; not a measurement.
{"formula": "Bi8Se7", "space_group": "P-3m1", "property": "band gap", "method": {"name": "HSE06, without phonons or spin–orbit coupling", "program": "dft", "known_error": "In our tests HSE06 gave no result for about one crystal in 500."}, "caution": "The crystal's structure or ground state is in some doubt; see the notes after the results.", "values": {"band_gap_eV": null}, "structure": {"cell": {"a": 4.237, "c": 87.811}, "sites": [["Bi", "2c", 0, 0, 0.0685], ["Bi", "2c", 0, 0, 0.1356], ["Bi", "2c", 0, 0, 0.3333], ["Bi", "2c", 0, 0, 0.4004], ["Bi", "2d", "1/3", "2/3", 0.0213], ["Bi", "2d", "1/3", "2/3", 0.0883], ["Bi", "2d", "1/3", "2/3", 0.2861], ["Bi", "2d", "1/3", "2/3", 0.3532], ["Bi", "2d", "1/3", "2/3", 0.4901], ["Bi", "2d", "1/3", "2/3", 0.5571], ["Bi", "2d", "1/3", "2/3", 0.7567], ["Bi", "2d", "1/3", "2/3", 0.8216], ["Se", "1a", 0, 0, 0], ["Se", "2c", 0, 0, 0.1954], ["Se", "2c", 0, 0, 0.265], ["Se", "2c", 0, 0, 0.4603], ["Se", "2d", "1/3", "2/3", 0.1567], ["Se", "2d", "1/3", "2/3", 0.2263], ["Se", "2d", "1/3", "2/3", 0.4217], ["Se", "2d", "1/3", "2/3", 0.6169], ["Se", "2d", "1/3", "2/3", 0.6964], ["Se", "2d", "1/3", "2/3", 0.8819], ["Se", "2d", "1/3", "2/3", 0.9614]], "relaxed_in": "r²SCAN+rVV10", "starting_structure": "a calculated one from the Materials Project"}, "ground_state": {"method": "r²SCAN+rVV10", "program": "dft", "energy_above_hull_meV_per_atom": 6, "band_gap_eV": 0.0, "band_gap_with_spin_orbit_eV": 0.0, "magnetic_order": "none"}, "notes_on_the_results": {"notes": ["HSE06 gave no result. The run of HSE06 didn't finish.", "The remaining notes are on the crystal's structure and ground state.", "The ground state's bands, in r²SCAN+rVV10, touch or overlap only slightly, and that functional can close a real gap."]}, "run_times": {"this_property": ["HSE06 single point with band energies, unfinished (45 atoms, 16 k-points, bands at 3 k-points): 10 h on 32 vCPUs (AMD EPYC)."]}}